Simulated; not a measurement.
{"formula": "Sc4GaAlN2", "space_group": "P-6m2", "property": "Bader charges", "method": {"name": "r²SCAN, with Bader's analysis of the density", "program": "our DFT code", "known_error": "In our tests on over 100 crystals, our DFT code's and VASP's mean charges of an element differed by 0.01 e in the median, and by about 0.3 e at most, in perchlorates, where our DFT code's match a calculation with all the electrons."}, "notes": ["A Bader charge is not an oxidation state: in a salt it's usually smaller, and in an alloy it also counts how the atoms share the space.", "Our own script averages the atoms' charges, and gives any maximum of the density on a bond between two like atoms of a non-metal or metalloid to those atoms.", "Electrons between the atoms, as in an electride, count as an atom's unless the density has a maximum there."], "values": {"mean_charges_e": {"Sc": 1.61, "Ga": -1.27, "Al": -1.2, "N": -1.98}, "mean_basin_volumes_Å3": {"Sc": 10.7, "Ga": 27.0, "Al": 28.5, "N": 14.5}}, "structure": {"cell": {"a": 3.216, "c": 14.226}, "sites": [["Sc", "2g", 0, 0, 0.3323], ["Sc", "2h", "1/3", "2/3", 0.1594], ["Ga", "1a", 0, 0, 0], ["Al", "1d", "1/3", "2/3", 0.5], ["N", "2i", "2/3", "1/3", 0.2459]], "relaxed_in": "r²SCAN", "starting_structure": "a calculated one from the Open Quantum Materials Database"}, "ground_state": {"method": "r²SCAN", "program": "our DFT code", "energy_above_hull_meV_per_atom": 118, "magnetic_order": "none"}, "run_times": {"this_property": ["Our DFT code, r²SCAN single point with Bader charges (8 atoms, 900 k-points): 51 s on 4 vCPUs (Intel Xeon)."]}}